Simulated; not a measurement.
{"formula": "TaCo4Pd", "space_group": "F-43m", "property": "Bader charges", "method": {"name": "r²SCAN, with Bader's analysis of the density", "program": "our DFT code", "known_error": "In our tests on over 100 crystals, our DFT code's and VASP's mean charges of an element differed by 0.01 e in the median, and by about 0.3 e at most, in perchlorates, where our DFT code's match a calculation with all the electrons."}, "notes": ["A Bader charge is not an oxidation state: in a salt it's usually smaller, and in an alloy it also counts how the atoms share the space.", "Our own script averages the atoms' charges, and gives any maximum of the density on a bond between two like atoms of a non-metal or metalloid to those atoms.", "Electrons between the atoms, as in an electride, count as an atom's unless the density has a maximum there.", "The values leave out spin–orbit coupling.", "The remaining notes are on the crystal's structure and ground state.", "r²SCAN puts the magnetic metals Cr, Fe and Co too low in energy beside many of their compounds, so one that has been made can seem unstable, most of all where that element is among its competing phases.", "r²SCAN can give a metal moments that are too large, or that the real one lacks, and can choose the wrong order."], "values": {"mean_charges_e": {"Ta": 1.32, "Co": -0.18, "Pd": -0.62}, "mean_basin_volumes_Å3": {"Ta": 13.7, "Co": 11.3, "Pd": 16.2}}, "structure": {"cell": {"a": 6.691}, "sites": [["Ta", "4a", 0, 0, 0], ["Co", "16e", 0.6256, 0.6256, 0.6256], ["Pd", "4c", 0.25, 0.25, 0.25]], "relaxed_in": "r²SCAN", "starting_structure": "a calculated one from the Alexandria database"}, "ground_state": {"method": "r²SCAN", "program": "our DFT code", "energy_above_hull_meV_per_atom": 30, "magnetic_order": "ferromagnetic"}, "run_times": {"this_property": ["Our DFT code, r²SCAN single point with Bader charges (6 atoms, 11×11×11 k-mesh, spin-polarised): 50 s on 4 vCPUs (AMD EPYC)."]}}